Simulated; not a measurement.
{"formula": "Ac2H5", "space_group": "I4_1/amd", "property": "optical response and colour of a metal", "method": {"name": "r²SCAN", "program": "dft", "known_error": "In our tests on 21 metals, its reflectance near 633 nm missed the measured one by 4 percentage points in the median, but by 19 to 28 in copper, TiN and AuAl₂, and in an earlier test by 38 in VN."}, "notes": ["The spectrum is that of independent particles, without local fields or spin–orbit coupling. The free electrons' damping isn't calculated, but taken as 0.1 eV. The transitions between bands are smeared by 0.1 eV, and their lifetimes, which would smooth peaks and dips, are left out.", "A reflectance is a flat surface's at normal incidence, and the colour is that of its mirror reflection in daylight. They and ε are means over polarisations. The film is free-standing and has that mean ε, and the sunlight is AM1.5G. The sphere is far smaller than the wavelength, and a value for a range is a mean over photon energy. The dip is the lowest clear local minimum from 390 to 750 nm, and its place is only rough.", "The lowest plasmon is taken as the first energy at which ε₁ rises through zero with an ε₂ under 2, or under 5 if that zero is sharp. The strongest peak of energy loss can lie far higher. Over 8 eV ε₁ often grazes zero, so the plasmon can be many eV wide, and another zero could have counted. Its energy hasn't been tested against measurement."], "structure": {"origin_choice": 2, "cell": {"a": 5.813, "c": 11.938}, "sites": [["Ac", "8e", 0, 0.25, 0.1221], ["H", "4a", 0, 0.75, 0.125], ["H", "16f", 0.2657, 0, 0]], "relaxed_in": "r²SCAN", "starting_structure": "a guess, made by putting other elements into another crystal's structure, and relaxing or resizing it with learned potentials"}, "values": {"unscreened_plasma_energy_of_free_electrons_eV": 2.42, "least_unscreened_plasma_energy_over_polarisations_eV": 1.97, "polarisation_of_plasmon_and_onset": "along c", "lowest_plasmon_eV": 8.59, "interband_onset_eV": null, "reflectance_percent": {"450 nm": 15, "550 nm": 24, "633 nm": 27, "650 nm": 27}, "permittivity_at_633_nm": {"ε1": 4.1, "ε2": 6.2}, "dip_in_reflectance": {"wavelength_nm": 430, "reflectance_percent": 13}, "interband_ε2": {"0.5 eV": 14, "0.75 eV": 1.5, "1 eV": 0.83, "1.25 eV": 2.6, "1.5 eV": 4.3, "2 eV": 6.2, "3 eV": 1.5, "5 eV": 6.1}, "colour_CIELAB": {"L*": 56, "a*": 3, "b*": 17, "C*": 17}, "sunlight_absorbed_by_an_opaque_piece_percent": 72, "daylight_through_a_10_nm_film_percent": 62, "width_of_hyperbolic_range_eV": 0.08, "absorption_of_a_small_sphere_in_water_um2_per_um3": {"400 to 700 nm": 15, "700 to 1350 nm": 8.0}, "mean_interband_ε2_from_800_to_2500_nm": 3.2}, "ground_state": {"method": "r²SCAN", "program": "dft", "energy_above_hull_meV_per_atom": 1, "magnetic_order": "none"}, "notes_on_the_results": {"notes": ["The free electrons' plasma energy is 2.42 eV (2.0 across c and 3.1 along c). The plasmon is given for light polarised along c, where the crystal conducts best. That polarisation's ε₁ first rises through zero at 1.08 eV, but with an ε₂ of 2.6 that is too damped to count as a plasmon. With such a loss a zero counts only if its width is under a fifth of its energy, and this one's width is 0.32 eV. The lowest zero that is sharp, or has little loss, is the plasmon at 8.59 eV. By axis, the lowest plasmons are: 0.86 eV across c and none under 8 eV (a zero at 1.08 eV is too damped) along c.", "Up to 8 eV, the mean ε₂ of the transitions between bands has 5 peaks, of which the lowest in energy and the most prominent are 15 at 0.4 eV, 6.4 at 1.8 eV, 6.7 at 3.6 eV and 6.5 at 5.8 eV. For light polarised along c, the ε₂ of the transitions between bands is already over 1 at 0.3 eV, the lowest energy that is looked at, so no onset is given. But it falls under 1 higher up. Counting only energies below 5 eV, it stays there longest from 0.68 eV, and that stretch ends at 0.99 eV. A clear window, in which it stays under 1 just above the plasmon, is looked for only where the plasmon lies under 5 eV.", "At 633 nm, depending on the polarisation, it reflects 30% across c and 21% along c, a contrast of 10 points by the unrounded values.", "Between 0.5 and 5 eV, a small sphere of it in water absorbs with its most prominent peak at 0.78 eV, where its cross-section for each volume is 24 μm² per μm³ and ε is −2.8 + 2.2i for the polarisation that absorbs most. By 5 eV that cross-section has risen further, to 32. The sphere's plasmon needs ε₁ near −3.5 and a small ε₂.", "From 0.90 eV to 0.98 eV the crystal is hyperbolic: ε₁ is negative for one polarisation and positive for another, and in both larger in size than ε₂. The loss matters least at 0.93 eV, where ε is 2.0 + 1.1i across c and −3.6 + 1.8i along c. Its lower end is set by the positive ε₁, and just beyond it ε is 0.91 + 1.2i across c. Its upper end is set by the negative ε₁, and just beyond it ε is −1.9 + 2.0i along c."]}, "run_times": {"this_property": ["r²SCAN single point with independent-particle optics (14 atoms, 288 k-points, 111 empty bands, k·p interpolation between the k-points): 30 min on 4 vCPUs (Intel Xeon)."]}}